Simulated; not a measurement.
{"formula": "K3AuTe", "space_group": "Cmcm", "property": "orbital make-up of the electronic states", "method": {"name": "r²SCAN+rVV10, with Löwdin's projections of the states", "program": "our DFT code", "known_error": "In our tests on 61 crystals, our DFT code and VASP agreed within 0.05 eV on a centre and 1 point on a share nine times in ten, but another choice of orbitals often changes a share by 10 to 60% of itself, and typically moves a centre by 0.1 eV, or by 0.3 for an early metal's d and 0.7 for a metal's p."}, "notes": ["Our DFT code projects the states on free atoms' orbitals, made orthogonal by Löwdin's method, and our own script averages over energy, so counts and shares are approximate.", "A shell's centre is the mean energy of the middle 80% of its filled states, over all its element's atoms, and its marks are the means around their 10% and 90% points. Its count includes its share of the bonds, so a formally empty shell has one too.", "Energies are from the valence-band top, and states are counted down to −12 eV, or −17 for K 3p, Te 5s and Te 5p. A shell may have gaps between its marks, so its centre is a mean and needn't be a level. Weight in a distant band can pull a mark far out, and the centre too.", "The shares of the highest filled and the lowest empty state are means over any states that are degenerate with them. Those within 0.3 eV can differ, since a flatter band nearby can outweigh that state.", "These states are calculated without spin–orbit coupling, which would split Au 5d and Te 5p.", "The remaining notes are on the crystal's structure and ground state.", "The gap in r²SCAN+rVV10 is typically 20 to 30% too narrow, by our tests.", "With spin–orbit coupling a gap in r²SCAN+rVV10 is usually too narrow, so it needn't be nearer the real one than the gap without."], "caution": "Some of these results are doubtful; see the notes after them.", "values": {"filled_shells": {"K 3p": {"electrons_per_atom": 6.0, "centre_eV": -13.68, "lower_mark_eV": -13.9, "upper_mark_eV": -13.5}, "Au 5d": {"electrons_per_atom": 9.9, "centre_eV": -2.27, "lower_mark_eV": -2.4, "upper_mark_eV": -2.1}, "Te 5s": {"electrons_per_atom": 1.8, "centre_eV": -8.95, "lower_mark_eV": -9.0, "upper_mark_eV": -8.9}, "Te 5p": {"electrons_per_atom": 5.3, "centre_eV": -0.45, "lower_mark_eV": -1.0, "upper_mark_eV": -0.2}}, "shares_within_0.3_eV_of_the_valence_band_top_percent": {"Te 5p": 85, "Au 5d": 1, "the rest": 14}, "shares_within_0.3_eV_of_the_conduction_band_bottom_percent": {"Te 5p": 8, "Te 5s": 3, "the rest": 88}, "shares_of_the_highest_filled_state_percent": {"Te 5p": 69, "the rest": 31}, "shares_of_the_lowest_empty_state_percent": {"Te 5p": 11, "Te 5s": 5, "the rest": 84}}, "structure": {"cell": {"a": 5.746, "b": 17.091, "c": 7.883}, "sites": [["K", "4a", 0, 0, 0], ["K", "8f", 0, 0.3367, 0.0075], ["Au", "4c", 0, 0.5098, 0.25], ["Te", "4c", 0, 0.8294, 0.25]], "relaxed_in": "r²SCAN+rVV10", "starting_structure": "a calculated one from the Alexandria database"}, "ground_state": {"method": "r²SCAN+rVV10", "program": "our DFT code", "energy_above_hull_meV_per_atom": 54, "magnetic_order": "none"}, "notes_on_the_results": {"notes": ["The highest energy at which K 3p holds most of the states is −13.44 eV, and the next band begins 4.35 eV above that.", "The rest of the states lies in shells that aren't named, such as most elements' outer s, or in no orbital, as between the atoms. At the conduction-band bottom it is so large that the named shells are a poor description. Most metals' empty p shells aren't projected on, so their neighbours' counts and shares take in part of that weight."]}, "run_times": {"this_property": ["Our DFT code, r²SCAN+rVV10 single point with density of states (10 atoms, 100 k-points, 700-point k-mesh for the density of states): 35 s on 16 vCPUs (Intel Xeon)."]}}